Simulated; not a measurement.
{"formula": "MgHfPdZn", "space_group": "F-43m", "property": "plasma frequency and Fermi velocity", "method": {"name": "r²SCAN", "program": "The DFT code and BoltzTraP2 26.3.1", "known_error": "In our tests on 28 metals, its plasma frequencies missed the measured ones by 13% in the median and were mostly too high, most of all in the magnets Fe and FeSn, at 1.7 and 2.6 times the measured."}, "notes": ["BoltzTraP2 interpolated the bands from 256 irreducible k-points. The sums over the Fermi surface are at 300 K, without spin–orbit coupling. The plasma frequency is Drude's, unscreened. All electrons are taken to have one mean free path λ, which isn't calculated. Correlations that make electrons heavier are left out."], "structure": {"cell": {"a": 6.475}, "sites": [["Mg", "4a", 0, 0, 0], ["Hf", "4b", 0.5, 0.5, 0.5], ["Pd", "4c", 0.25, 0.25, 0.25], ["Zn", "4d", 0.75, 0.75, 0.75]], "relaxed_in": "r²SCAN", "starting_structure": "a calculated one from the Alexandria database"}, "values": {"plasma_frequency_eV": 4.59, "rms_fermi_velocity_1e5_m_per_s": 5.32, "resistivity_times_mean_free_path_1e-16_ohm_m2": 13.6}, "ground_state": {"method": "r²SCAN", "program": "dft", "energy_above_hull_meV_per_atom": 31, "magnetic_order": "none"}, "notes_on_the_results": {"notes": ["On their own k-mesh, these sums have 0.48 states per eV and atom at the Fermi level."]}, "run_times": {"this_property": ["r²SCAN single point with band energies, 5 runs (4 atoms, 9×9×9 k-mesh): from 8 s (bands at 47 k-points) to 24 s (bands at 320 k-points) on 4 vCPUs (AMD EPYC), summing to 76 s.", "BoltzTraP2, band interpolation and Boltzmann transport, 3 runs (4 atoms, 3 bands): from 7 s (256 irreducible k-points) to 9 s (104 irreducible k-points) on 4 vCPUs (AMD EPYC), summing to 24 s.", "Together these used 6.7 vCPU-minutes."]}}